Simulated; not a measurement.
{"series": "Core levels after a step on Ge(100)-(2×1), with one OH and one H on each dimer, and every OH on the same side of the row: SiH₂L₂ binds at O–H and loses L as HL", "what_changes": "the ligand L", "about": "These values are gathered from the members' own records, and the series may have further members that aren't given here. A pair of members is compared in the methods that have both. The methods disagree on it if two put it in opposite orders, each by more than any stated margin, and it's otherwise too close to tell if one is within that margin. Signs are counted likewise. A percentage is null where the mean size is within the margin. Agreement between methods doesn't show that they're right.", "quantities": [{"quantity": "Si 2p3/2 binding energy from the clean face's vacuum level, in eV", "methods_and_checks": ["Plane-wave PAW DFT in VASP 6.6.1, as the difference of total energies with and without a core hole, corrected on a surface for the hole's periodic images. Each functional takes the same structure, which r²SCAN+rVV10 in our DFT code relaxed, mostly from a learned potential's proposal. Each element's binding energies are tied to one measured line, so the functionals' agreement on their size shows little, and it's their changes between members that test them. The runs have a frozen core, and on our test molecules r²SCAN's 2p shifts of Al, Si, P and S were on average 6 to 7% larger than all-electron PySCF's, by up to 0.6 eV, and some metals' were off by as large a share or more. A small shift whose initial- and final-state parts nearly cancel can be off by a larger one. A member with unlike atoms of an element gives the sort that its note names. Unless the quantity names an element, that atom can be of another element from one member to the next, as the one that binds comes first. Outside metals each face has its own zero, its vacuum level, so a change of binding energy between faces includes that of their potentials, and spectra wouldn't show it as it stands. Members can differ in their site and coverage, and their own records have the known errors."], "members": [{"member": "Cl", "note": "2p3/2 of Si in ClH2Si, bonded to 2 H and Cl, and to O of the surface; its sort is unchecked against measurements", "r²SCAN": 106.67, "HSE06": 106.72, "PBEsol": 106.51}, {"member": "NEt₂", "note": "2p3/2 of Si in C4H12NSi, bonded to 2 H and N, and to O of the surface; its sort is unchecked against measurements", "r²SCAN": 105.87, "HSE06": 105.91, "PBEsol": 105.76}], "agreement": {"margin": 0.1, "all methods": {"on_each_member's_sign": {"agree": 2, "disagree": 0}, "on_each_pair's_order": {"agree": 1, "disagree": 0}}, "HSE06 against r²SCAN": {"on_each_member's_sign": {"agree": 2, "disagree": 0}, "on_each_pair's_order": {"agree": 1, "disagree": 0}, "mean_difference": 0.045, "mean_absolute_difference_as_percent_of_the_mean_size": 0.0, "mean_absolute_difference_in_changes_between_members_as_percent_of_their_mean_size": 1.3}, "PBEsol against r²SCAN": {"on_each_member's_sign": {"agree": 2, "disagree": 0}, "on_each_pair's_order": {"agree": 1, "disagree": 0}, "mean_difference": -0.135, "mean_absolute_difference_as_percent_of_the_mean_size": 0.1, "mean_absolute_difference_in_changes_between_members_as_percent_of_their_mean_size": 6.2}}}]}